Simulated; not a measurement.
{"formula": "SrBiRhO6", "space_group": "P-31c", "property": "band gap", "method": {"name": "HSE06, without phonons or spin–orbit coupling", "program": "dft", "known_error": "In our one test on a magnet of a 4d or 5d metal HSE06's gap was about 2 eV wider than the measured one, and in 44 magnetic insulators of 3d metals it missed by 0.7 eV on average."}, "notes": ["Spin–orbit coupling, which is left out, may narrow or close this gap.", "In our tests on 266 insulators with bismuth, it took 0.45 eV off the gap in the median, and up to 1.7.", "HSE06's band edges were sought on its k-mesh, at points where the ground state's bands lie at or near their edges, and where its own levels pointed to a narrower gap. So a place that symmetry doesn't fix is usually taken from those bands, and is only rough.", "HSE06 with spin–orbit coupling isn't set up here for magnets.", "Coordinates of k are in the reciprocal axes of the conventional cell.", "The remaining notes are on the crystal's structure and ground state.", "Without a U, r²SCAN can turn an insulating oxide or halide with moments into a metal.", "The magnetic orders were compared without spin–orbit coupling, which is strong on Rh, and can change which is lowest.", "r²SCAN can give a metal moments that are too large, or that the real one lacks, and can choose the wrong order."], "caution": "Some of these results are doubtful; see the notes after them.", "structure": {"cell": {"a": 5.396, "c": 10.642}, "sites": [["Sr", "2b", 0, 0, 0], ["Bi", "2c", "1/3", "2/3", 0.25], ["Rh", "2d", "2/3", "1/3", 0.25], ["O", "12i", 0.0254, 0.3832, 0.6458]], "relaxed_in": "r²SCAN", "starting_structure": "a calculated one from the Alexandria database"}, "values": {"band_gap_eV": 0.94, "gap_type": "indirect", "valence_top_at": "near k = (0.66, −0.33, 0.47)", "conduction_bottom_at": "near k = (0.49, −0.01, 0.34)", "least_direct_gap_eV": 1.01, "least_direct_gap_at": "near k = (0.49, −0.01, 0.34)", "band_gap_with_spin_orbit_eV": null}, "ground_state": {"method": "r²SCAN", "program": "dft", "energy_above_hull_meV_per_atom": 79, "band_gap_eV": 0.0, "band_gap_with_spin_orbit_eV": 0.0, "magnetic_order": "antiferromagnetic", "kind_of_order_is_decided_in_this_method": false}, "notes_on_the_results": {"notes": ["HSE06 can hold up moments and open a false gap in a compound of a 4d or 5d metal that is really a metal, as many ruthenates and molybdates are.", "The structure was relaxed as a metal's, since r²SCAN leaves it no gap.", "The remaining notes are on the crystal's structure and ground state.", "The magnetic order is undecided, since the lowest states are too close to rank with confidence.", "A distortion to a lower symmetry strains the crystal by up to 0.2%, which is averaged out in the structure that is given."]}, "run_times": {"this_property": ["HSE06 single point with band energies, 2 runs (18 atoms, 75 k-points, spin-polarised): 5.3 min (bands at 1 k-point) and 13 min (bands at 7 k-points) on 16 vCPUs.", "HSE06 single point with band energies (18 atoms, 75 k-points, bands at 7 k-points, spin-polarised): 8.8 min on 32 vCPUs (Intel Xeon).", "PBEsol+U single point, 6 runs (18 atoms, 12 k-points, spin-polarised): 16 to 61 s each on 4 vCPUs, summing to 2.7 min.", "PBEsol+U search for the lowest filling of the orbitals (18 atoms, 12 k-points, spin-polarised, light settings): 2.4 min on 4 vCPUs (AMD EPYC).", "Together these used 9.8 vCPU-hours."]}}